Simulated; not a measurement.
{"formula": "ZnSiO3", "space_group": "Ibam", "property": "Bader charges", "method": {"name": "r²SCAN, with Bader's analysis of the density", "program": "our DFT code", "known_error": "In our tests on over 100 crystals, our DFT code's and VASP's mean charges of an element differed by 0.01 e in the median, and by about 0.3 e at most, in perchlorates, where our DFT code's match a calculation with all the electrons."}, "notes": ["Sites are numbered by element in the order of the structure's list, and are given only where an element's atoms differ by 0.05 e or more.", "A Bader charge is not an oxidation state: in a salt it's usually smaller, and in an alloy it also counts how the atoms share the space.", "Our own script averages the atoms' charges, and gives any maximum of the density on a bond between two like atoms of a non-metal or metalloid to those atoms.", "The remaining notes are on the crystal's structure and ground state.", "The gap in r²SCAN is typically 20 to 30% too narrow, by our tests."], "values": {"mean_charges_e": {"Zn": 1.37, "Si": 3.34, "O": -1.57}, "charges_of_unlike_sites_e": {"O1": -1.69, "O2": -1.51, "O3": -1.51}, "mean_basin_volumes_Å3": {"Zn": 10.8, "Si": 2.8, "O": 16.1}}, "structure": {"cell": {"a": 9.385, "b": 9.628, "c": 5.469}, "sites": [["Zn", "8g", 0, 0.1887, 0.25], ["Si", "8j", 0.2085, 0.4179, 0], ["O", "8f", 0.3345, 0, 0.25], ["O", "8j", 0.1189, 0.2742, 0], ["O", "8j", 0.12, 0.8962, 0]], "relaxed_in": "r²SCAN", "starting_structure": "a calculated one from the Materials Project"}, "ground_state": {"method": "r²SCAN", "program": "our DFT code", "energy_above_hull_meV_per_atom": 39, "magnetic_order": "none"}, "notes_on_the_results": {"notes": ["The remaining notes are on the crystal's structure and ground state.", "Another structure of this formula, a measured one (COD 2106565) in space group C2/c, lies 11 meV per atom below the crystal."]}, "run_times": {"this_property": ["Our DFT code, r²SCAN single point with Bader charges (20 atoms, 160 k-points): 32 s on 4 vCPUs (AMD EPYC)."]}}